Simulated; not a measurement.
{"formula": "La2NiScS5", "space_group": "Cmc2_1", "property": "relaxed structure and formation energy", "method": {"name": "r²SCAN", "program": "dft", "known_error": "On magnetic metals in our tests, it missed measured formation enthalpies by 0.08 eV per atom and volumes by 2% on average. Its competing phases and elements may have used any of our builds. Put on one zero, their energies agreed within 0.13 meV per atom in nine of ten, but about one magnetic run in fifty ended in another state."}, "notes": ["A learned potential took the relaxation's first steps, and DFT finished it. No distortion of lower symmetry was looked for, except any that an order of spins or orbitals brings, so the crystal may be unstable against one.", "The hull is built from a list of measured and predicted phases of these elements, in the same method. Most of those were relaxed by a learned potential and then loosely by DFT, which in a few left the potential's cell as it was.", "In our tests the cohesive energies of 22 transition metals missed by 0.4 eV per atom on average, and a compound carries its elements' errors in proportion.", "A label such as La1 counts that element's sites, in the structure's order.", "Our list of phases has no other structure of this formula, so none was compared.", "r²SCAN can give a metal moments that are too large, or that the real one lacks, and can choose the wrong order."], "caution": "Some of these results are doubtful; see the notes after them.", "structure": {"cell": {"a": 3.932, "b": 16.336, "c": 11.731}, "sites": [["La", "4a", 0, 0.1186, 0], ["La", "4a", 0, 0.1221, 0.3572], ["Ni", "4a", 0, 0.4401, 0.0981], ["Sc", "4a", 0, 0.1814, 0.6789], ["S", "4a", 0, 0.0248, 0.6794], ["S", "4a", 0, 0.3061, 0.3314], ["S", "4a", 0, 0.3068, 0.0295], ["S", "4a", 0, 0.341, 0.6781], ["S", "4a", 0, 0.4989, 0.9254]], "relaxed_in": "r²SCAN", "before_relaxation": {"source": "a calculated one from the Alexandria database", "space_group": "Cmc2_1", "cell": {"a": 3.846, "b": 16.429, "c": 11.832}, "sites": [["La", "4a", 0, 0.117, 0], ["La", "4a", 0, 0.1238, 0.3558], ["Ni", "4a", 0, 0.4425, 0.0862], ["Sc", "4a", 0, 0.1795, 0.6803], ["S", "4a", 0, 0.0239, 0.6739], ["S", "4a", 0, 0.3063, 0.3335], ["S", "4a", 0, 0.3087, 0.0286], ["S", "4a", 0, 0.3392, 0.6768], ["S", "4a", 0, 0.4994, 0.9151]]}}, "values": {"formation_energy_eV_per_atom": -2.048, "energy_above_hull_meV_per_atom": 41, "cohesive_energy_eV_per_atom": 5.53, "band_gap_eV": 0.0, "states_at_fermi_level_per_eV_per_atom": 0.12, "unenhanced_sommerfeld_coefficient_mJ_per_K2_per_mol_of_atoms": 0.28, "density_g_per_cm3": 4.78, "volume_Å3_per_atom": 20.93, "magnetic_order": "antiferromagnetic", "kind_of_order_is_decided_in_this_method": true, "net_moment_μB_per_formula_unit": 0.0, "dimensions_of_bonding": 3, "is_polar": true, "nearest_neighbours_Å": {"Ni–S": 2.24, "Sc–S": 2.56, "La–S": 2.9}, "neighbours": {"La1 and La2": "8 S at 2.90 to 3.18 Å", "Ni": "4 S (1 at 2.24, 2 at 2.26 and 1 at 2.32 Å) and 2 Sc at 2.95 Å [NiS₄, with angles of 95, 106, 113 and 121°]", "Sc": "6 S at 2.56 to 2.67 Å and 2 Ni at 2.95 Å [ScS₆ octahedron, angles 84 to 96°]", "S1": "2 Ni at 2.26 Å (121° apart), 1 Sc at 2.56 Å and 2 La at 3.15 and 3.18 Å", "S2": "2 Sc at 2.67 Å (95° apart) and 3 La (1 at 3.02 and 2 at 3.05 Å)", "S3": "1 Ni at 2.32 Å, 2 Sc at 2.64 Å and 3 La (2 at 3.05 and 1 at 3.09 Å)", "S4": "1 Sc at 2.61 Å and 4 La at 2.94 Å", "S5": "1 Ni at 2.24 Å and 4 La (2 at 2.90 and 2 at 2.91 Å)"}, "shortest_distances_of_other_pairs_Å": {"La–Ni": 3.59, "La–Sc": 3.9, "La–La": 3.93, "Ni–Ni": 3.93, "Sc–Sc": 3.93}, "lowest_mixture_of_other_formulas": [{"formula": "LaScS3", "space_group": "Pnma", "share_of_atoms": 0.556, "formation_energy_eV_per_atom": -2.393, "structure_is_from": "the Materials Project"}, {"formula": "La2S3", "space_group": "Pnma", "share_of_atoms": 0.278, "formation_energy_eV_per_atom": -2.517, "structure_is_from": "the Materials Project"}, {"formula": "Ni3S2", "space_group": "R32", "share_of_atoms": 0.139, "formation_energy_eV_per_atom": -0.432, "structure_is_from": "the Materials Project"}, {"formula": "Ni", "share_of_atoms": 0.028}], "energy_above_that_mixture_meV_per_atom": 41}, "notes_on_the_results": {"notes": ["The states at the Fermi level are averaged over about 0.1 eV. Its bands overlap so little that this average may be what gives it most of them, so they and the Sommerfeld coefficient are only rough.", "Through its 8 S, La1 shares faces with 3 La, edges with 3 La, 2 Ni and 3 Sc, and corners with 4 La, 1 Ni and 3 Sc. Through its 8 S, La2 shares faces with 3 La, edges with 3 La, 2 Ni and 3 Sc, and corners with 4 La, 2 Ni and 3 Sc. Through its 4 S, Ni shares edges with 4 La and 2 Sc, and corners with 3 La and 2 Ni (Ni–S–Ni 121°). Through its 6 S, Sc shares edges with 6 La, 2 Ni and 2 Sc, and corners with 6 La.", "The formation energy is relative to double hcp La, ferromagnetic fcc Ni, hcp Sc (ferromagnetic in r²SCAN, unlike the real metal; the moments lower that metal by about 40 meV per Sc atom) and orthorhombic S₈.", "It has no gap, as the valence and conduction bands overlap, by at least 0.12 eV.", "Its bands, in r²SCAN, touch or overlap only slightly, and that functional can close a real gap."]}, "run_times": {"relaxation_and_ground_state": ["The learned potential PET-OMat, first guess at the structure, which DFT may not use (18 atoms): 9 s on 4 vCPUs (Intel Xeon).", "r²SCAN single point, 2 runs (18 atoms): 33 s (120 k-points, light settings) and 45 s (24 k-points, spin-polarised) on 4 vCPUs (AMD EPYC).", "r²SCAN single point, 15 runs (spin-polarised): from 18 s (18 atoms, 108 k-points, light settings) to 2.0 min (36 atoms, 120 k-points) on 16 vCPUs (AMD EPYC), summing to 11 min.", "r²SCAN relaxation, 2 runs (spin-polarised): 60 s (18 atoms, 120 k-points, 8 steps) and 3.2 min (36 atoms, 60 k-points, 6 steps) on 16 vCPUs (AMD EPYC).", "r²SCAN single point with band energies, 2 runs (36 atoms, 120 k-points, spin-polarised): 2.6 min (bands at 10 k-points) and 5.1 min (bands at 115 k-points) on 16 vCPUs (AMD EPYC).", "Together these used 6.2 vCPU-hours."]}}